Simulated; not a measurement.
{"formula": "BiF4", "space_group": "I4/mmm", "property": "relaxed structure and formation energy", "method": {"name": "r²SCAN+rVV10", "program": "our DFT code", "known_error": "On layered crystals in our tests, it missed measured formation enthalpies by 0.08 eV per atom and volumes by 1.9% on average; but in 131 F-rich crystals, r²SCAN+rVV10, mostly without a U, made every volume smaller than the measured one, by 6% on average. Its competing phases and elements may have used any of our builds. Put on one zero, their energies agreed within 0.13 meV per atom in nine of ten, but about one magnetic run in fifty ended in another state."}, "notes": ["The values with spin–orbit coupling rest on a further run, with no atom moved. All the others leave it out. In our tests on four compounds of Pb, formation energies lay 0.12 eV per atom below measured enthalpies on average without the coupling, and 0.03 below with it.", "The hull is built from a list of measured and predicted phases of these elements, in the same method. Most of those were relaxed by a learned potential and then loosely by DFT, which in a few left the potential's cell as it was.", "Without spin–orbit coupling, which lowers free atoms of Tl, Pb, Bi and Po, the cohesive energy is too high.", "A label such as Bi1 counts that element's sites, in the structure's order.", "The formation energy is relative to rhombohedral Bi and F₂ molecules.", "The gap of a halide in r²SCAN+rVV10 is typically 25 to 35% too narrow, by our tests."], "caution": "Some of these results are doubtful; see the notes after them.", "structure": {"cell": {"a": 5.336, "c": 10.536}, "sites": [["Bi", "2a", 0, 0, 0], ["Bi", "2b", 0, 0, 0.5], ["F", "16m", 0.2327, 0.2327, 0.1143]], "relaxed_in": "r²SCAN+rVV10", "before_relaxation": {"source": "a calculated one from the Materials Project", "space_group": "I4/mmm", "cell": {"a": 5.409, "c": 10.867}, "sites": [["Bi", "2a", 0, 0, 0], ["Bi", "2b", 0, 0, 0.5], ["F", "16m", 0.2372, 0.2372, 0.111]]}}, "values": {"formation_energy_eV_per_atom": -2.146, "energy_above_hull_meV_per_atom": 110, "cohesive_energy_eV_per_atom": 3.36, "band_gap_eV": 1.49, "gap_is_direct": false, "least_direct_gap_eV": 1.87, "density_g_per_cm3": 6.31, "volume_Å3_per_atom": 15.0, "magnetic_order": "none", "formation_energy_with_spin_orbit_eV_per_atom": -2.031, "band_gap_with_spin_orbit_eV": 1.48, "least_direct_gap_with_spin_orbit_eV": 1.88, "dimensions_of_bonding": 2, "is_polar": false, "nearest_neighbours_Å": {"Bi–F": 2.13}, "neighbours": {"Bi1": "8 F at 2.13 Å [BiF₈ cube]", "Bi2": "8 F at 2.35 Å [BiF₈ cube]", "F": "2 Bi at 2.13 and 2.35 Å (115° apart)"}, "shortest_distances_of_other_pairs_Å": {"Bi–Bi": 3.77}, "lowest_mixture_of_other_formulas": [{"formula": "BiF5", "space_group": "I4/m", "share_of_atoms": 0.6, "formation_energy_eV_per_atom": -1.98, "structure_is_from": "the Materials Project"}, {"formula": "BiF3", "space_group": "Pnma", "share_of_atoms": 0.4, "formation_energy_eV_per_atom": -2.671, "structure_is_from": "the Materials Project"}], "energy_above_that_mixture_meV_per_atom": 110}, "repeats": [{"of": "relaxation and ground state", "report": ["VASP relaxed BiF₄ again in r²SCAN+rVV10, from our DFT code's structure but with its own starting spins, with VASP's own PAW files and energies of the elements. Our DFT code's values are in brackets.", "It has space group I4/mmm, with a = 5.341 Å (5.336 Å), c = 10.538 Å (10.536 Å), and no atom shifted by more than 0.002 Å within the cell.", "Formation energy: −2.148 eV per atom (−2.146).", "Volume: 15.03 Å³ per atom (15.00).", "Gap: 1.46 eV (1.49)."], "run_times": {"this_calculation": ["The learned potential PET-OMat, finite-difference Hessian to precondition DFT's relaxation, 2 runs (10 atoms): 10 s each on 4 vCPUs."]}}], "notes_on_the_results": {"notes": ["A learned potential took the relaxation's first steps, and DFT finished it. Its relaxation looked for no distortion of lower symmetry, except any that an order of spins or orbitals brings. A separate calculation of its harmonic phonons, in the same method, gave an imaginary mode. That may mean that the crystal would distort at 0 K. These values are for the structure as given.", "Through its 8 F, each Bi shares edges with 4 Bi.", "The strongest bonds, judged by their lengths, form layers, and the shortest contact between those is F–F at 2.87 Å.", "Another structure of this formula, one from Alexandria in space group I4_1/amd, lies 46 meV per atom below the crystal. That structure has a formation energy of −2.192 eV per atom and 13.9 Å³ per atom, and is listed with 10 atoms in its primitive cell. On its own mesh of k-points, that structure's gap is zero in r²SCAN+rVV10.", "No moments survive from a start with parallel spins.", "The band gap is indirect, from the zone-boundary point k = (0.5, 0.5, 0.5) to a point near k = (0.48, 0, 0). The least direct gap lies at the zone-boundary point k = (0.5, 0.5, 0.5). Here k is in the reciprocal axes of the conventional cell."]}, "run_times": {"relaxation_and_ground_state": ["The learned potential PET-MAD, first guess at the structure, which DFT may not use (10 atoms): 10 s on 4 vCPUs (Intel Xeon).", "Our DFT code, r²SCAN+rVV10 single point, 2 runs (10 atoms): 6 s (36 k-points) and 7 s (75 k-points, spin-polarised) on 4 vCPUs (AMD EPYC).", "Our DFT code, r²SCAN+rVV10 relaxation (10 atoms, 75 k-points, 11 steps): 20 s on 4 vCPUs (AMD EPYC).", "Our DFT code, r²SCAN+rVV10 relaxation (10 atoms, 245 k-points, 2 steps): 6 s on 16 vCPUs (AMD EPYC).", "Our DFT code, r²SCAN+rVV10 single point with band energies, 3 runs (10 atoms, 75 k-points): from 7 s (bands at 10 k-points) to 14 s (bands at 63 k-points) on 4 vCPUs (AMD EPYC), summing to 30 s.", "Our DFT code, r²SCAN+rVV10+SOC single point with band energies (10 atoms, 36 k-points, bands at 11 k-points): 7 s on 16 vCPUs (AMD EPYC).", "Together these used 8.3 vCPU-minutes."]}}